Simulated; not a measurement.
{"material": "amorphous La₂Si₂O₇", "defect": "Nb in place of La", "method": "These results are calculated by density functional theory, in the hybrid HSE06 unless a key names another functional. The film is modelled by 6 periodic cells, with no surface, which were chosen from 8 for a low energy, a wide gap and few dangling bonds. First the learned potential PET-MAD-S 1.6 quenched them from the melt at about 70 K/ps, with springs to keep hot anions from pairing. r²SCAN then aged each by keeping whichever of over 100 local disturbances lowered it, and r²SCAN+rVV10 relaxed it to zero stress. Plain r²SCAN then relaxed its atoms once more. Each site is a random La atom of a cell. The film only relaxes about the defect, and isn't melted or annealed with it, so an impurity that was there during growth may be bonded otherwise. Our plane-wave PAW DFT code relaxed each charge at fixed volume and spin, first in r²SCAN (500 eV) from distorted starts and from the neighbouring charges' structures, and then in HSE06 (450 eV) from the best of those, at Γ. Spin–orbit coupling and zero-point motion are left out. Charged cells have Kumagai and Oba's correction, and vertical levels that of Gake et al., both in our own code, with the film's dielectric constants from perturbation theory in r²SCAN, at Γ in one to three of its cells.", "known_error": "In our tests, mostly on vacancies, H and main-group guests in oxides and nitrides, a site's thermodynamic level in HSE06 moved by 0.05 eV in VASP at the same structures (root mean square), by 0.2 in a cell four times as large, and by 0.2 with 60% more starts, which moved a mean of six sites by 0.1. Most hardly moved, and a few by 1 eV or more. Those starts moved HSE06's vertical levels by 0.4 eV, and formation energies in both HSE06 and r²SCAN by 0.2, apart from two sites in Si₃N₄. Where we compared them, HSE06's gaps of such cells lay from about 1.5 eV under measured ones (SiO₂ and AlN) to about 1 over (Nb₂O₅), so whether a level near an edge is in a real film's gap isn't settled.", "check_against_measurements": "In HSE06, eleven vertical levels in amorphous oxides were 0.9 eV from measured absorption, photoemission and detrapping energies (root mean square), which misses our bar of 0.6, though an absorption also has the attraction that these leave out. The error in a change was 1.2 eV, against 2.1 for predicting none. HSE06's thermodynamic levels in two silicate glasses failed against redox potentials in melts: under 80% of pairs were in order, and changes were worse than predicting none. A melt compensates each charge and these cells don't, and the errors follow the defect's charge, by about 1 eV for each unit.", "definitions": "A level is the Fermi level at which two relaxed charges are equal in energy, whatever barrier lies between them. A vertical level keeps the atoms of its first charge, and has no attraction between electron and hole. Each method's edges are its own highest filled and lowest empty levels of the same cell with nothing added. They can be tail states, and they and the film's own traps can lie on the miscoordinated atoms that a fast quench leaves. U is the level at which a charge gains an electron less that at which it loses one. It is given only at sites where every carrier is on or beside the defect, and the spin on the Nb changes in both steps with no bond between anions made or broken, so its mean needn't be the difference of the mean levels. A carrier counts as spread if under about half of it lies in a sphere of 15 atoms' volume. So small a cell can't hold a shallow, hydrogen-like state. A state with no unpaired electron is spin-restricted. Each method has its own state of each charge, which is the lowest that it found, except that one with a spread carrier has to be 0.7 eV lower to count, and one with a carrier trapped elsewhere 0.5 eV. Charges that weren't tried can be lower, as the film itself can trap further carriers. A bond is any contact within 0.45 Å of the covalent radii's sum that no third atom bridges at over 80°. Formation energies have the Fermi level at the method's own valence edge, and exchange atoms with bcc Nb and double hcp La. They leave out what the glass itself gained, where undoing the defect shows a gain. If the Nb held all the change, its formal valence would be the charge plus 3. An atom's spin or share is that in its Voronoi cell.", "charges_tried": ["+2", "+1", "0", "−1"], "site": "2 of 6", "place_angstrom": [9.23, 2.0, 6.92], "bonds_of_the_La_that_was_there_in_r2scan": "O at 2.33, O at 2.37, O at 2.42, O at 2.46, O at 2.54, O at 2.58, O at 2.78, O at 3.05 Å", "the_host_cells_atoms_by_number_of_bonds_in_r2scan": {"La": {"6": 3, "7": 6, "8": 11}, "O": {"2": 3, "3": 46, "4": 21}, "Si": {"4": 20}}, "structure_before_relaxing_made_from_the_r2scan_host": {"lattice_angstrom": [[11.827, -0.189, -0.436], [-0.199, 11.083, 0.387], [-0.418, 0.364, 11.994]], "positions_angstrom": {"La1": [1.03, 6.84, 3.81], "La2": [10.43, 5.67, 6.01], "La3": [8.43, 5.66, 9.57], "La4": [3.99, 1.27, 1.88], "La5": [2.91, 9.39, 6.31], "La6": [5.82, 4.3, 0.14], "La7": [7.05, 10.59, 5.03], "La8": [8.84, 6.11, 2.24], "La9": [1.8, 6.75, 9.69], "La10": [2.69, 10.22, 9.88], "La11": [7.77, 9.98, 1.3], "La12": [11.55, 1.12, 1.29], "La13": [2.99, 3.25, 8.86], "La14": [5.1, 6.84, 8.0], "La15": [2.03, 3.06, 4.61], "La16": [10.99, 10.38, 5.57], "La17": [5.8, 3.87, 4.61], "La18": [10.89, 8.59, 11.68], "La19": [8.29, 9.49, 8.28], "O20": [2.77, 7.09, 5.68], "O21": [8.95, 10.99, 6.29], "O22": [1.11, 5.15, 5.8], "O23": [4.07, 0.0, 7.26], "O24": [2.17, 2.31, 6.85], "O25": [2.13, 4.99, 2.81], "O26": [11.23, 2.18, 9.66], "O27": [1.05, 8.43, 1.99], "O28": [6.11, 4.75, 8.75], "O29": [0.45, 8.97, 9.79], "O30": [10.27, 4.05, 8.0], "O31": [6.45, 2.63, 1.75], "O32": [5.21, 0.39, 9.42], "O33": [1.73, 1.18, 9.04], "O34": [5.89, 10.26, 2.7], "O35": [4.79, 6.58, 1.01], "O36": [1.58, 9.41, 4.34], "O37": [9.56, 0.3, 8.83], "O38": [3.09, 4.09, 12.76], "O39": [-0.1, 6.92, 8.24], "O40": [9.83, 8.36, 1.66], "O41": [7.16, 8.4, 6.33], "O42": [2.78, 8.4, 11.36], "O43": [4.95, 7.71, 3.37], "O44": [5.21, 2.36, 7.78], "O45": [7.23, 3.42, 6.64], "O46": [10.95, 10.37, 3.06], "O47": [11.35, 2.41, 3.29], "O48": [6.78, 0.2, 7.2], "O49": [1.0, 4.36, 9.55], "O50": [6.89, 7.72, 9.32], "O51": [4.47, 0.16, -0.29], "O52": [9.88, 7.75, 9.54], "O53": [4.22, 6.35, 10.51], "O54": [8.41, 6.4, 4.69], "O55": [9.17, 1.73, 11.07], "O56": [7.08, 7.73, 1.85], "O57": [10.85, 7.92, 4.13], "O58": [8.65, 9.45, 3.68], "O59": [6.31, 5.38, 2.65], "O60": [6.08, 6.04, 5.99], "O61": [8.91, 3.49, 2.67], "O62": [4.16, 2.32, 3.9], "O63": [11.52, 1.29, 6.61], "O64": [6.67, 1.3, 11.32], "O65": [3.29, 8.36, 8.47], "O66": [7.57, 3.89, 11.29], "O67": [4.69, 9.82, 4.89], "O68": [1.9, 2.44, 2.27], "O69": [10.53, 5.81, 0.51], "O70": [3.0, 5.49, 7.84], "O71": [7.98, 9.22, 11.2], "O72": [10.54, 4.64, 10.42], "O73": [7.57, 2.56, 9.08], "O74": [4.69, 2.82, 10.55], "O75": [8.45, 6.34, 7.27], "O76": [5.42, 8.64, 11.3], "O77": [10.81, 5.09, 3.42], "O78": [3.41, 9.66, 2.52], "O79": [0.43, 6.75, 11.61], "O80": [10.78, 11.03, 11.55], "O81": [7.37, 1.86, 4.06], "O82": [1.22, 10.73, 7.26], "O83": [10.42, 8.93, 7.3], "O84": [7.2, 6.57, 11.58], "O85": [9.87, 3.5, 5.2], "O86": [1.48, 11.13, 2.13], "O87": [0.69, 4.02, 0.8], "O88": [3.65, 4.54, 5.53], "O89": [8.69, 1.0, 1.83], "Si90": [10.1, 8.98, 3.14], "Si91": [1.76, 9.68, 2.75], "Si92": [4.15, 7.63, 11.54], "Si93": [7.51, 6.82, 5.98], "Si94": [6.5, 3.36, 8.05], "Si95": [2.63, 5.58, 6.24], "Si96": [6.91, 8.04, 10.94], "Si97": [-0.56, 5.61, 12.13], "Si98": [1.21, 1.16, 7.49], "Si99": [10.27, 0.93, 10.11], "Si100": [11.28, 3.74, 9.22], "Si101": [10.29, 3.56, 3.65], "Si102": [7.83, 2.18, 2.52], "Si103": [4.75, 9.32, 3.36], "Si104": [7.74, 2.42, 10.74], "Si105": [2.14, 3.92, 1.61], "Si106": [5.8, 6.87, 2.28], "Si107": [11.1, 8.06, 8.48], "Si108": [5.38, 0.68, 7.8], "Si109": [5.1, 1.28, 10.8], "Nb110": [9.23, 2.0, 6.92]}}, "gap_in_hse06_ev": 5.89, "gap_in_r2scan_ev": 4.62, "levels": [{"charges": "+2/+1", "above_valence_edge_in_hse06_ev": 3.33, "below_conduction_edge_in_hse06_ev": 2.57, "above_valence_edge_in_r2scan_ev": 2.6}, {"charges": "+1/0", "above_valence_edge_in_hse06_ev": 4.2, "below_conduction_edge_in_hse06_ev": 1.69, "above_valence_edge_in_r2scan_ev": 3.44}, {"charges": "0/−1", "above_valence_edge_in_hse06_ev": 5.26, "below_conduction_edge_in_hse06_ev": 0.63, "above_valence_edge_in_r2scan_ev": 4.37}], "vertical_levels": [{"from_charge": "+2", "to_charge": "+1", "above_valence_edge_in_hse06_ev": 4.58, "below_conduction_edge_in_hse06_ev": 1.31}, {"from_charge": "+1", "to_charge": "+2", "above_valence_edge_in_hse06_ev": 1.89, "below_conduction_edge_in_hse06_ev": 4.0}, {"from_charge": "+1", "to_charge": "0", "above_valence_edge_in_hse06_ev": 5.37, "below_conduction_edge_in_hse06_ev": 0.52}, {"from_charge": "0", "to_charge": "+1", "above_valence_edge_in_hse06_ev": 3.0, "below_conduction_edge_in_hse06_ev": 2.89}, {"from_charge": "−1", "to_charge": "0", "above_valence_edge_in_hse06_ev": 4.08, "below_conduction_edge_in_hse06_ev": 1.81}], "u_by_charge_in_hse06_ev": {"+1": 0.88, "0": 1.06}, "gained_by_the_glass_itself_in_hse06_ev": 0.04, "states_in_hse06": [{"charge": "+2", "unpaired_electrons": 0, "lowest_of_the_charges_tried_at_fermi_levels": "below 3.33 eV", "formation_energy_in_r2scan_ev": -1.44, "correction_included_in_hse06_ev": 0.34, "bonds_of_the_added_Nb": "O at 1.85, O at 1.96, O at 1.97, O at 1.99, O at 2.09, O at 2.14 Å", "unpaired_electrons_tried_in_either_method": [0], "starts": {"HSE06": 1, "r²SCAN": 8}, "largest_force_ev_per_angstrom": 0.043, "relaxed_positions_of_atoms_that_moved_over_0.15_angstrom": {"La1": [0.91, 6.72, 3.34], "La2": [10.61, 5.84, 5.85], "La5": [2.78, 9.44, 6.35], "La7": [6.92, 10.51, 5.16], "La9": [1.78, 6.92, 9.56], "La10": [2.65, 10.31, 10.0], "La12": [11.61, 0.94, 1.39], "La15": [2.03, 3.21, 4.54], "La16": [10.72, 10.86, 5.46], "La18": [10.69, 8.71, 11.63], "La19": [8.24, 9.65, 8.41], "O20": [3.51, 7.21, 6.07], "O21": [8.78, 11.71, 6.55], "O22": [1.32, 5.67, 5.6], "O23": [3.85, 0.14, 7.29], "O24": [1.97, 2.66, 6.83], "O25": [2.34, 4.95, 2.77], "O26": [11.38, 2.32, 10.25], "O27": [1.01, 8.59, 1.76], "O28": [6.36, 4.67, 8.65], "O29": [0.49, 9.23, 9.61], "O30": [10.19, 3.69, 8.31], "O33": [1.69, 1.23, 8.9], "O34": [5.94, 10.15, 2.85], "O36": [1.74, 8.87, 4.21], "O37": [9.66, 0.86, 8.75], "O38": [3.29, 3.87, 12.87], "O39": [-0.11, 7.26, 8.02], "O40": [9.65, 8.59, 1.7], "O41": [7.24, 8.3, 6.42], "O44": [5.36, 2.33, 7.62], "O45": [7.79, 3.06, 6.98], "O46": [11.13, 10.2, 3.2], "O47": [11.18, 2.02, 3.55], "O48": [6.52, -0.13, 7.18], "O51": [4.3, 0.27, -0.36], "O52": [9.87, 8.03, 9.38], "O55": [9.08, 1.63, 11.24], "O57": [10.74, 7.54, 3.8], "O58": [8.9, 9.53, 4.16], "O60": [6.28, 5.85, 6.06], "O61": [8.82, 3.31, 2.95], "O62": [4.03, 2.39, 3.87], "O63": [11.39, 1.56, 6.8], "O64": [6.52, 1.29, 11.51], "O65": [3.24, 8.5, 8.52], "O68": [1.67, 2.54, 2.14], "O69": [11.0, 5.91, 0.9], "O71": [7.99, 9.35, 11.06], "O72": [10.54, 4.8, 10.57], "O73": [7.4, 2.3, 9.33], "O75": [8.7, 6.25, 7.22], "O77": [10.86, 4.75, 3.58], "O79": [0.2, 7.09, 11.32], "O81": [7.11, 1.71, 4.13], "O82": [1.06, 11.18, 6.76], "O83": [10.34, 9.35, 7.25], "O84": [7.52, 6.68, 11.55], "O85": [9.91, 3.32, 5.48], "O86": [1.59, 11.14, 2.54], "O87": [1.21, 4.46, 0.45], "O89": [8.57, 0.85, 1.99], "Si93": [7.64, 6.74, 6.03], "Si94": [6.68, 3.18, 8.16], "Si95": [2.84, 5.76, 6.2], "Si97": [-0.39, 5.85, 12.11], "Si98": [1.17, 1.37, 7.37], "Si99": [10.28, 1.12, 10.22], "Si100": [11.31, 3.76, 9.5], "Si101": [10.21, 3.29, 3.86], "Si102": [7.71, 2.05, 2.65], "Si104": [7.66, 2.35, 10.93], "Si105": [2.3, 3.93, 1.53], "Si107": [11.09, 8.38, 8.33], "Nb110": [9.53, 2.16, 7.05]}}, {"charge": "+1", "unpaired_electrons": 1, "carriers": "on or beside the defect", "lowest_of_the_charges_tried_at_fermi_levels": "above 3.33 eV and below 4.20 eV", "formation_energy_in_r2scan_ev": 1.15, "correction_included_in_hse06_ev": 0.07, "bonds_of_the_added_Nb": "O at 1.99, O at 2.00, O at 2.01, O at 2.09, O at 2.20, O at 2.25 Å", "atoms_with_most_spin": [{"atom": "Nb110", "spin": 0.78}], "unpaired_electrons_tried_in_either_method": [1], "starts": {"HSE06": 1, "r²SCAN": 10}, "largest_force_ev_per_angstrom": 0.039, "relaxed_positions_of_atoms_that_moved_over_0.15_angstrom": {"La1": [0.85, 6.7, 3.4], "La2": [10.57, 5.56, 6.04], "La5": [2.74, 9.45, 6.35], "La7": [6.93, 10.55, 5.15], "La8": [8.94, 6.07, 2.43], "La9": [1.8, 6.91, 9.6], "La10": [2.62, 10.31, 9.98], "La11": [7.62, 9.97, 1.25], "La12": [11.63, 0.92, 1.39], "La16": [10.66, 10.84, 5.48], "La18": [10.72, 8.72, 11.61], "La19": [8.26, 9.67, 8.35], "O20": [3.47, 7.2, 6.07], "O21": [8.72, 11.5, 6.52], "O22": [1.31, 5.61, 5.63], "O23": [3.8, 0.16, 7.28], "O24": [1.87, 2.68, 6.85], "O25": [2.29, 4.95, 2.77], "O26": [11.3, 2.34, 10.04], "O27": [0.99, 8.56, 1.77], "O28": [6.32, 4.68, 8.62], "O29": [0.48, 9.17, 9.63], "O30": [10.25, 3.91, 8.14], "O33": [1.66, 1.22, 8.9], "O34": [5.9, 10.17, 2.83], "O36": [1.71, 8.86, 4.22], "O37": [9.62, 0.68, 8.77], "O38": [3.26, 3.91, 12.85], "O39": [-0.12, 7.16, 8.08], "O40": [9.66, 8.77, 1.57], "O44": [5.32, 2.33, 7.63], "O45": [7.7, 3.08, 6.86], "O46": [11.15, 10.22, 3.21], "O47": [11.19, 2.03, 3.49], "O48": [6.47, -0.14, 7.19], "O51": [4.33, 0.29, -0.33], "O52": [9.87, 7.98, 9.4], "O54": [8.55, 6.3, 4.74], "O55": [9.1, 1.65, 11.2], "O56": [7.18, 7.67, 1.97], "O57": [10.65, 7.55, 3.61], "O58": [8.85, 9.55, 4.04], "O60": [6.27, 5.89, 6.04], "O61": [8.84, 3.33, 2.87], "O63": [11.31, 1.5, 6.86], "O64": [6.55, 1.3, 11.42], "O65": [3.23, 8.52, 8.52], "O68": [1.74, 2.49, 2.17], "O69": [10.93, 5.89, 0.88], "O71": [7.98, 9.36, 11.04], "O72": [10.52, 4.81, 10.52], "O73": [7.48, 2.35, 9.23], "O75": [8.66, 6.28, 7.26], "O77": [10.86, 4.75, 3.6], "O78": [3.47, 9.53, 2.42], "O79": [0.27, 7.04, 11.39], "O81": [7.11, 1.75, 4.07], "O82": [1.03, 11.19, 6.76], "O83": [10.38, 9.26, 7.23], "O84": [7.44, 6.68, 11.51], "O85": [9.87, 3.26, 5.42], "O86": [1.61, 11.11, 2.53], "O87": [1.08, 4.33, 0.52], "O89": [8.57, 0.87, 1.93], "Si91": [1.84, 9.53, 2.75], "Si93": [7.65, 6.75, 6.03], "Si94": [6.66, 3.2, 8.1], "Si95": [2.83, 5.75, 6.22], "Si97": [-0.42, 5.81, 12.12], "Si98": [1.09, 1.37, 7.39], "Si99": [10.28, 1.09, 10.18], "Si100": [11.28, 3.82, 9.39], "Si101": [10.21, 3.27, 3.83], "Si102": [7.72, 2.07, 2.59], "Si107": [11.09, 8.3, 8.33], "Si108": [5.22, 0.65, 7.77], "Nb110": [9.42, 2.09, 7.09]}}, {"charge": "0", "unpaired_electrons": 2, "carriers": "on or beside the defect", "lowest_of_the_charges_tried_at_fermi_levels": "above 4.20 eV and below 5.26 eV", "formation_energy_in_r2scan_ev": 4.59, "bonds_of_the_added_Nb": "O at 2.06, O at 2.07, O at 2.12, O at 2.16, O at 2.33, O at 2.39 Å", "atoms_with_most_spin": [{"atom": "Nb110", "spin": 1.55}], "unpaired_electrons_tried_in_either_method": [0, 2], "starts": {"HSE06": 2, "r²SCAN": 12}, "largest_force_ev_per_angstrom": 0.03, "relaxed_positions_of_atoms_that_moved_over_0.15_angstrom": {"La1": [0.85, 6.7, 3.39], "La5": [2.75, 9.44, 6.33], "La7": [6.94, 10.57, 5.14], "La8": [8.95, 6.11, 2.39], "La9": [1.79, 6.89, 9.59], "La12": [11.64, 0.94, 1.38], "La15": [2.12, 3.19, 4.57], "La16": [10.66, 10.89, 5.5], "La18": [10.74, 8.72, 11.58], "La19": [8.27, 9.69, 8.34], "O20": [3.48, 7.2, 6.06], "O21": [8.7, 11.4, 6.5], "O22": [1.34, 5.6, 5.61], "O23": [3.8, 0.12, 7.3], "O24": [1.94, 2.64, 6.84], "O25": [2.28, 4.96, 2.76], "O26": [11.28, 2.33, 9.94], "O27": [1.0, 8.55, 1.75], "O28": [6.26, 4.69, 8.63], "O29": [0.47, 9.15, 9.65], "O36": [1.72, 8.86, 4.19], "O37": [9.6, 0.56, 8.8], "O38": [3.24, 3.93, 12.82], "O39": [-0.1, 7.15, 8.07], "O40": [9.7, 8.73, 1.57], "O45": [7.53, 3.15, 6.76], "O46": [11.15, 10.24, 3.21], "O47": [11.2, 2.08, 3.46], "O48": [6.45, -0.12, 7.18], "O51": [4.35, 0.28, -0.31], "O52": [9.88, 7.95, 9.4], "O57": [10.67, 7.57, 3.64], "O58": [8.83, 9.57, 3.98], "O60": [6.26, 5.93, 6.04], "O61": [8.86, 3.37, 2.79], "O63": [11.37, 1.49, 6.84], "O65": [3.22, 8.5, 8.52], "O67": [4.53, 9.84, 4.88], "O69": [10.89, 5.9, 0.83], "O71": [7.99, 9.32, 11.07], "O72": [10.51, 4.79, 10.5], "O73": [7.44, 2.37, 9.2], "O75": [8.64, 6.32, 7.24], "O77": [10.87, 4.8, 3.53], "O78": [3.48, 9.51, 2.39], "O79": [0.3, 6.99, 11.41], "O81": [7.18, 1.76, 4.02], "O82": [1.06, 11.14, 6.79], "O83": [10.4, 9.25, 7.22], "O84": [7.41, 6.65, 11.5], "O85": [9.84, 3.36, 5.34], "O86": [1.63, 11.1, 2.5], "O87": [1.0, 4.26, 0.57], "Si91": [1.86, 9.53, 2.72], "Si94": [6.61, 3.22, 8.07], "Si95": [2.85, 5.74, 6.21], "Si97": [-0.45, 5.78, 12.11], "Si98": [1.12, 1.34, 7.4], "Si101": [10.21, 3.33, 3.77], "Si107": [11.09, 8.29, 8.33], "Si108": [5.21, 0.65, 7.78], "Nb110": [9.41, 2.11, 7.0]}}, {"charge": "−1", "unpaired_electrons": 3, "carriers": "on or beside the defect", "lowest_of_the_charges_tried_at_fermi_levels": "above 5.26 eV", "formation_energy_in_r2scan_ev": 8.97, "correction_included_in_hse06_ev": 0.19, "bonds_of_the_added_Nb": "O at 2.13, O at 2.17, O at 2.21, O at 2.37, O at 2.40, O at 2.50 Å", "atoms_with_most_spin": [{"atom": "Nb110", "spin": 2.25}, {"atom": "O21", "spin": 0.12, "from_the_added_atom_angstrom": 2.2, "bonds": "Nb at 2.21, La at 2.23, La at 2.28, La at 2.42 Å"}, {"atom": "O63", "spin": 0.11, "from_the_added_atom_angstrom": 2.1, "bonds": "Si at 1.60, Nb at 2.13, La at 2.41 Å"}], "other_minima": [{"uncorrected_energy_over_this_in_hse06_ev": 0.08, "unpaired_electrons": 3}, {"uncorrected_energy_over_this_in_hse06_ev": 0.39, "unpaired_electrons": 1}], "unpaired_electrons_tried_in_either_method": [1, 3], "starts": {"HSE06": 3, "r²SCAN": 16}, "largest_force_ev_per_angstrom": 0.028, "relaxed_positions_of_atoms_that_moved_over_0.15_angstrom": {"La1": [0.83, 6.69, 3.39], "La5": [2.73, 9.42, 6.32], "La7": [6.91, 10.57, 5.15], "La8": [8.94, 6.13, 2.39], "La9": [1.78, 6.87, 9.59], "La12": [11.63, 0.93, 1.41], "La15": [2.13, 3.17, 4.58], "La16": [10.63, 10.97, 5.57], "La18": [10.72, 8.74, 11.56], "La19": [8.26, 9.71, 8.31], "O20": [3.47, 7.19, 6.05], "O21": [8.62, 11.26, 6.49], "O22": [1.33, 5.57, 5.61], "O23": [3.77, 0.06, 7.33], "O24": [2.05, 2.58, 6.85], "O25": [2.29, 4.95, 2.77], "O26": [11.29, 2.33, 9.91], "O27": [0.97, 8.56, 1.75], "O28": [6.21, 4.68, 8.62], "O29": [0.45, 9.15, 9.67], "O36": [1.72, 8.82, 4.18], "O37": [9.66, 0.45, 8.84], "O38": [3.25, 3.93, 12.83], "O39": [-0.09, 7.15, 8.07], "O40": [9.74, 8.74, 1.57], "O45": [7.33, 3.18, 6.64], "O46": [11.13, 10.26, 3.26], "O47": [11.21, 2.13, 3.46], "O48": [6.41, -0.15, 7.19], "O52": [9.87, 7.93, 9.39], "O57": [10.65, 7.59, 3.67], "O58": [8.75, 9.56, 3.88], "O60": [6.23, 5.95, 6.02], "O63": [11.46, 1.5, 6.86], "O67": [4.48, 9.85, 4.84], "O69": [10.88, 5.9, 0.83], "O72": [10.51, 4.78, 10.52], "O73": [7.43, 2.38, 9.14], "O75": [8.6, 6.32, 7.22], "O77": [10.86, 4.84, 3.5], "O78": [3.46, 9.45, 2.35], "O79": [0.29, 6.99, 11.41], "O81": [7.21, 1.75, 3.97], "O82": [1.08, 11.1, 6.81], "O83": [10.4, 9.23, 7.21], "O84": [7.38, 6.61, 11.51], "O86": [1.63, 11.09, 2.54], "O87": [1.01, 4.28, 0.59], "Si91": [1.85, 9.51, 2.72], "Si94": [6.54, 3.21, 8.02], "Si95": [2.85, 5.72, 6.21], "Si97": [-0.45, 5.78, 12.11], "Si98": [1.18, 1.32, 7.41], "Si101": [10.21, 3.37, 3.76], "Si107": [11.08, 8.29, 8.33], "Si108": [5.17, 0.62, 7.81], "Nb110": [9.41, 2.11, 6.98]}}]}